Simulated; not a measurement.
{"material": "Pd₂As on InAs(001)", "family": "metallic compounds on III–V and II–VI semiconductors", "design": {"semiconductor": "InAs", "face": "(001)", "contact": "Pd2As"}, "name": "Pd₂As on InAs(001)", "semiconductor": "InAs", "semiconductor_face": "(001)", "contact": "Pd2As", "contact_structure": "relaxed from COD 9012381", "contact_space_group": "Cmc2_1", "spin": "none, so any magnetic order is left out", "terminating_element": null, "segregated_element": null, "method": "Periodic cells of alternating semiconductor and contact, each with two interfaces and its own orientation of the contact, which takes the strain. The learned potential PET-MAD chose each cell's endings and arrangement. Our DFT code then relaxed all but the semiconductor's middle in r²SCAN (PAW, 480 eV). A barrier joins r²SCAN's Fermi level to the bulk's HSE06 band edges through the electrostatic potential in that middle, with spin–orbit coupling in the valence edge. It and the interface energy are means of the cell's two interfaces. The interface energy is against the bulk semiconductor and the strained contact, whose strain energy is the learned potential's, at the chemical potentials given, which are in the middle of any range that is left free, and against the pure element for any added atoms. That with no reservoir has each cell at the potentials that favour it least, of those that the two crystals allow. A relaxation has settled once its forces are under 0.12 eV/Å and the next step promises under 0.03 eV, or once they are under 0.35 eV/Å and two steps have gained under 0.03 eV.", "check_against_measurements": {"summary": "This method failed its comparison with measurements on such contacts. Against 47 published barriers of cleanly laid contacts on III–V crystals, nearly all pure metals and two on an antimony-covered face, it was 0.30 eV off (root mean square), and 0.19 eV too low on average. The difference between two contacts on one crystal was 0.22 eV off, which is worse than the 0.17 eV of predicting none, though the difference between two semiconductors under one metal did beat that. These compounds, the ordered alloys and interface energies are unchecked. So these values are this method's, and aren't known to be a real contact's.", "properties": {}}, "notes": ["arsenic's chemical potential is against its layers as r²SCAN relaxed them, which lie much further apart than in grey arsenic", "every interface is clean and at 0 K; the search lets the outer 3 to 4 Å of each crystal mix, which for a reactive metal can take up most or all of the contact, as that may be only 11 Å thick", "the search is short and can miss the lowest arrangement, and the barriers have no image lowering or band bending", "the k-mesh is shifted to leave out the zone's centre, so states at a band's very edge aren't sampled; a negative barrier means that the Fermi level lies in the band, and its size is rough", "VASP supplied the band edges' small steps from the k-mesh to the true extrema, and the spin–orbit shift"], "caution": "Some of these results are doubtful; see the notes after them.", "electron_barrier_eV": -0.37, "hole_barrier_eV": 0.62, "hse06_band_gap_eV": 0.25, "interface_energy_J_per_m2": 0.62, "interface_energy_with_no_reservoir_J_per_m2": 0.87, "values_are": "means over the cells", "cells_without_a_result": 0, "barrier_standard_error_eV": 0.07, "barrier_standard_error_is": "from the 0.14 eV by which such a contact's cells usually scatter", "chemical_potentials_against_the_elements_eV": {"In": -0.39, "As": -0.39, "Pd": -0.37}, "cells": [{"contact_face": "(010)", "contact_strains_percent": [3.9, 0.7], "area_angstrom2": 93.3, "formula": "As72In45Pd67", "electron_barrier_eV": -0.3, "hole_barrier_eV": 0.55, "interface_energy_J_per_m2": 0.61, "rough_electron_barriers_at_the_semiconductors_upper_and_lower_faces_from_the_field_in_its_middle_eV": [-0.35, -0.24], "k_mesh": [4, 4, 1], "largest_force_eV_per_angstrom": 0.065, "relaxation_settled": true, "thickest_mixed_layer_angstrom": 1.8, "contact_atoms": 99, "contact_atoms_over_3.6_angstrom_from_the_semiconductors": 60, "structure_from_the_learned_potential": {"lattice_angstrom": [[4.319, 8.638, 0.0], [-8.638, 4.319, 0.0], [3.026, 2.972, 42.49]], "species": ["As", "As", "As", "As", "Pd", "Pd", "Pd", "Pd", "Pd", "Pd", "Pd", "Pd", "Pd", "Pd", "Pd", "As", "As", "In", "As", "As", "Pd", "Pd", "In", "Pd", "Pd", "Pd", "Pd", "Pd", "In", "In", "In", "As", "As", "As", "As", "As", "In", "In", "In", "In", "In", "As", "As", "As", "As", "As", "In", "In", "In", "In", "In", "As", "As", "As", "As", "As", "In", "In", "In", "In", "In", "As", "As", "As", "As", "As", "In", "In", "In", "In", "In", "As", "As", "As", "As", "As", "In", "In", "In", "In", "In", "As", "As", "As", "As", "As", "In", "In", "In", "In", "In", "As", "As", "As", "As", "As", "In", "In", "In", "In", "In", "As", "As", "As", "As", "As", "In", "In", "In", "Pd", "Pd", "Pd", "Pd", "Pd", "Pd", "In", "As", "In", "As", "As", "Pd", "Pd", "As", "Pd", "Pd", "Pd", "Pd", "Pd", "Pd", "Pd", "Pd", "Pd", "As", "As", "As", "As", "As", "As", "As", "As", "Pd", "Pd", "Pd", "Pd", "Pd", "Pd", "Pd", "Pd", "Pd", "Pd", "Pd", "Pd", "As", "As", "As", "As", "Pd", "Pd", "Pd", "Pd", "Pd", "Pd", "Pd", "Pd", "As", "As", "As", "As", "Pd", "Pd", "Pd", "Pd", "Pd", "Pd", "Pd", "Pd", "Pd", "Pd", "Pd", "Pd", "As", "As", "As", "As"], "cartesian_positions_angstrom": [[-2.405, 8.668, -15.893], [0.964, 10.11, -15.97], [-5.676, 8.087, -15.785], [-0.148, 2.527, -15.74], [-3.787, 6.501, -15.734], [-6.549, 5.789, -15.223], [3.127, 8.944, -15.288], [-0.422, 4.923, -15.005], [0.532, 7.697, -15.022], [-4.743, 3.553, -15.171], [3.077, 6.176, -15.135], [-2.8, 10.684, -14.531], [-1.952, 7.421, -13.779], [-2.376, 2.568, -13.909], [1.908, 4.036, -13.472], [-2.813, 4.943, -14.088], [0.734, 6.197, -13.074], [-0.548, 9.902, -13.158], [-6.238, 4.311, -13.215], [-4.629, 12.053, -13.27], [-4.661, 6.314, -13.066], [0.267, 1.625, -13.158], [-4.114, 8.97, -12.818], [1.765, 8.666, -12.679], [-1.066, 4.672, -12.249], [-0.456, 7.564, -11.386], [-2.568, 11.027, -11.656], [2.752, 6.325, -11.52], [-1.556, 2.127, -11.266], [-2.92, 6.494, -11.092], [-6.631, 6.57, -11.161], [-2.224, 9.021, -10.112], [2.172, 8.405, -10.062], [-6.544, 4.196, -9.94], [2.197, 4.522, -9.892], [-2.136, 4.282, -9.805], [-0.03, 8.637, -8.538], [-4.296, 8.621, -8.38], [4.313, 8.584, -8.376], [-4.439, 4.225, -8.358], [0.07, 4.413, -8.314], [0.008, 10.715, -6.882], [-4.305, 6.437, -6.898], [-4.32, 10.768, -6.845], [-0.004, 2.162, -6.903], [-0.012, 6.574, -6.863], [2.16, 6.478, -5.344], [-2.16, 2.16, -5.344], [-2.16, 6.478, -5.344], [-2.16, 10.797, -5.344], [-6.478, 6.478, -5.344], [2.16, 8.638, -3.818], [-2.16, 4.319, -3.818], [-2.16, 8.638, -3.818], [-6.478, 4.319, -3.818], [2.16, 4.319, -3.818], [-4.319, 8.638, -2.29], [0.0, 0.0, -2.29], [0.0, 4.319, -2.29], [0.0, 8.638, -2.29], [-4.319, 4.319, -2.29], [-4.319, 10.797, -0.764], [0.0, 2.16, -0.764], [0.0, 6.478, -0.764], [-4.319, 2.16, -0.764], [-4.319, 6.478, -0.764], [-2.16, 6.478, 0.764], [-2.16, 10.797, 0.764], [-6.478, 6.478, 0.764], [2.16, 6.478, 0.764], [-2.16, 2.16, 0.764], [-2.16, 8.638, 2.29], [-6.478, 4.319, 2.29], [2.16, 4.319, 2.29], [2.16, 8.638, 2.29], [-2.16, 4.319, 2.29], [0.0, 4.319, 3.818], [0.0, 8.638, 3.818], [-4.319, 4.319, 3.818], [-4.319, 8.638, 3.818], [4.319, 8.638, 3.818], [0.0, 6.478, 5.344], [-4.319, 2.16, 5.344], [-4.319, 6.478, 5.344], [-4.319, 10.797, 5.344], [0.0, 2.16, 5.344], [-6.484, 6.463, 6.858], [2.16, 6.52, 6.844], [-2.146, 2.151, 6.864], [-2.169, 6.496, 6.86], [-2.161, 10.8, 6.858], [2.14, 4.342, 8.333], [-2.227, 8.648, 8.407], [-2.147, 4.32, 8.394], [-6.514, 4.308, 8.418], [2.217, 8.643, 8.446], [-0.018, 8.621, 9.843], [-4.316, 4.248, 9.868], [-4.43, 8.744, 9.929], [0.022, 4.41, 9.874], [-4.284, 12.801, 10.054], [0.074, 2.199, 11.353], [-4.239, 6.478, 11.345], [-0.265, 10.775, 11.489], [0.312, 6.498, 11.526], [-4.266, 10.692, 11.719], [-2.005, 7.486, 12.353], [-2.23, 1.714, 12.667], [-6.348, 6.079, 12.859], [-2.195, 10.123, 12.988], [-4.768, 3.743, 13.527], [-0.03, 3.022, 13.807], [-0.58, 5.759, 13.982], [-4.961, 10.654, 14.098], [-3.79, 6.295, 14.152], [1.402, 7.761, 13.866], [-2.347, 4.12, 14.406], [-7.284, 3.769, 14.691], [1.625, 4.703, 14.663], [-3.586, 8.708, 14.734], [-1.15, 8.226, 14.951], [-1.025, 0.75, 14.978], [-0.363, 10.537, 15.193], [-6.428, 6.459, 15.49], [-5.127, 4.062, 16.373], [-2.607, 2.606, 16.405], [-2.346, 5.482, 16.501], [-2.439, 10.084, 16.572], [0.894, 6.57, 16.393], [0.048, 3.785, 16.492], [-5.324, 8.962, 16.513], [3.902, 7.407, 16.773], [0.444, 1.346, 17.102], [1.9, 8.794, 17.217], [-4.603, 6.544, 17.164], [-1.341, 7.637, 17.34], [-4.138, 10.36, 18.773], [1.262, 5.064, 18.485], [-5.33, 2.913, 18.552], [-2.009, 3.978, 18.66], [-2.824, 6.444, 19.09], [-6.198, 5.336, 18.697], [0.518, 7.554, 18.989], [3.575, 8.715, 19.217], [-5.278, 8.094, 19.154], [0.221, 2.846, 19.149], [-1.838, 9.262, 19.236], [-3.183, 1.747, 19.078], [2.529, 6.257, 20.46], [-0.505, 5.286, 20.442], [-2.7, 11.798, 20.411], [-4.054, 4.186, 20.357], [-4.732, 6.518, 21.0], [-7.797, 5.518, 20.997], [-1.402, 7.572, 21.006], [1.737, 8.739, 20.986], [-3.744, 9.132, 21.341], [1.703, 3.667, 21.491], [-0.438, 10.286, 21.544], [-1.621, 2.628, 21.293], [0.625, 7.002, 22.514], [-2.71, 5.827, 22.348], [3.838, 8.046, 22.306], [-5.823, 4.761, 22.573], [-5.725, 9.794, 22.838], [-0.373, 4.32, 22.776], [-2.611, 10.906, 22.79], [-3.457, 3.438, 22.843], [-4.862, 7.413, 23.423], [0.303, 1.971, 23.404], [-1.807, 8.429, 23.317], [1.69, 9.597, 23.386], [2.428, 7.082, 24.759], [-1.008, 5.939, 24.617], [-7.502, 3.898, 24.72], [-4.089, 5.043, 24.991], [1.471, 4.344, 24.67], [-1.841, 3.109, 25.016], [-3.888, 9.775, 24.74], [-0.671, 10.955, 24.435], [-6.363, 6.124, 25.131], [-0.986, 0.702, 25.355], [-3.074, 7.284, 25.258], [0.178, 8.197, 24.826]]}, "structure_relaxed_in_r2scan": {"lattice_angstrom": [[4.319, 8.638, 0.0], [-8.638, 4.319, 0.0], [2.972, 2.977, 42.521]], "species": ["As", "As", "As", "As", "Pd", "Pd", "Pd", "Pd", "Pd", "Pd", "Pd", "Pd", "Pd", "Pd", "Pd", "As", "As", "In", "As", "As", "Pd", "Pd", "In", "Pd", "Pd", "Pd", "Pd", "Pd", "In", "In", "In", "As", "As", "As", "As", "As", "In", "In", "In", "In", "In", "As", "As", "As", "As", "As", "In", "In", "In", "In", "In", "As", "As", "As", "As", "As", "In", "In", "In", "In", "In", "As", "As", "As", "As", "As", "In", "In", "In", "In", "In", "As", "As", "As", "As", "As", "In", "In", "In", "In", "In", "As", "As", "As", "As", "As", "In", "In", "In", "In", "In", "As", "As", "As", "As", "As", "In", "In", "In", "In", "In", "As", "As", "As", "As", "As", "In", "In", "In", "Pd", "Pd", "Pd", "Pd", "Pd", "Pd", "In", "As", "In", "As", "As", "Pd", "Pd", "As", "Pd", "Pd", "Pd", "Pd", "Pd", "Pd", "Pd", "Pd", "Pd", "As", "As", "As", "As", "As", "As", "As", "As", "Pd", "Pd", "Pd", "Pd", "Pd", "Pd", "Pd", "Pd", "Pd", "Pd", "Pd", "Pd", "As", "As", "As", "As", "Pd", "Pd", "Pd", "Pd", "Pd", "Pd", "Pd", "Pd", "As", "As", "As", "As", "Pd", "Pd", "Pd", "Pd", "Pd", "Pd", "Pd", "Pd", "Pd", "Pd", "Pd", "Pd", "As", "As", "As", "As"], "cartesian_positions_angstrom": [[-2.401, 8.686, -15.852], [0.987, 10.102, -15.998], [-5.601, 8.078, -15.839], [-0.104, 2.547, -15.727], [-3.702, 6.451, -15.697], [-6.498, 5.796, -15.243], [3.139, 8.949, -15.25], [-0.465, 4.927, -15.021], [0.528, 7.718, -15.053], [-4.725, 3.569, -15.233], [3.1, 6.166, -15.096], [-2.768, 10.768, -14.587], [-1.917, 7.468, -13.729], [-2.436, 2.557, -13.899], [1.887, 4.036, -13.516], [-2.843, 4.931, -13.999], [0.691, 6.197, -13.127], [-0.566, 9.924, -13.13], [-6.188, 4.292, -13.254], [-4.618, 12.067, -13.218], [-4.677, 6.345, -13.053], [0.252, 1.67, -13.185], [-4.138, 8.987, -12.886], [1.736, 8.666, -12.682], [-1.043, 4.632, -12.256], [-0.424, 7.55, -11.368], [-2.633, 10.969, -11.645], [2.695, 6.302, -11.535], [-1.561, 2.114, -11.266], [-2.894, 6.498, -11.107], [-6.667, 6.591, -11.188], [-2.23, 8.986, -10.08], [2.154, 8.379, -10.078], [-6.534, 4.193, -9.972], [2.19, 4.521, -9.864], [-2.137, 4.267, -9.8], [-0.036, 8.641, -8.539], [-4.304, 8.617, -8.373], [4.331, 8.585, -8.403], [-4.445, 4.224, -8.388], [0.057, 4.42, -8.319], [0.009, 10.726, -6.871], [-4.309, 6.428, -6.886], [-4.323, 10.776, -6.841], [-0.004, 2.16, -6.896], [-0.014, 6.578, -6.85], [2.16, 6.478, -5.344], [-2.16, 2.16, -5.344], [-2.16, 6.478, -5.344], [-2.16, 10.797, -5.344], [-6.478, 6.478, -5.344], [2.16, 8.638, -3.818], [-2.16, 4.319, -3.818], [-2.16, 8.638, -3.818], [-6.478, 4.319, -3.818], [2.16, 4.319, -3.818], [-4.319, 8.638, -2.29], [0.0, 0.0, -2.29], [0.0, 4.319, -2.29], [0.0, 8.638, -2.29], [-4.319, 4.319, -2.29], [-4.319, 10.797, -0.764], [0.0, 2.16, -0.764], [0.0, 6.478, -0.764], [-4.319, 2.16, -0.764], [-4.319, 6.478, -0.764], [-2.16, 6.478, 0.764], [-2.16, 10.797, 0.764], [-6.478, 6.478, 0.764], [2.16, 6.478, 0.764], [-2.16, 2.16, 0.764], [-2.16, 8.638, 2.29], [-6.478, 4.319, 2.29], [2.16, 4.319, 2.29], [2.16, 8.638, 2.29], [-2.16, 4.319, 2.29], [0.0, 4.319, 3.818], [0.0, 8.638, 3.818], [-4.319, 4.319, 3.818], [-4.319, 8.638, 3.818], [4.319, 8.638, 3.818], [0.0, 6.478, 5.344], [-4.319, 2.16, 5.344], [-4.319, 6.478, 5.344], [-4.319, 10.797, 5.344], [0.0, 2.16, 5.344], [-6.484, 6.454, 6.872], [2.16, 6.53, 6.858], [-2.143, 2.141, 6.871], [-2.169, 6.5, 6.867], [-2.16, 10.801, 6.871], [2.136, 4.346, 8.317], [-2.225, 8.653, 8.407], [-2.146, 4.32, 8.361], [-6.507, 4.306, 8.421], [2.226, 8.648, 8.446], [-0.013, 8.601, 9.854], [-4.295, 4.238, 9.873], [-4.436, 8.717, 9.933], [0.015, 4.435, 9.87], [-4.271, 12.791, 10.084], [0.071, 2.22, 11.321], [-4.243, 6.463, 11.328], [-0.216, 10.78, 11.487], [0.298, 6.507, 11.503], [-4.296, 10.669, 11.692], [-2.018, 7.472, 12.389], [-2.207, 1.726, 12.685], [-6.353, 6.108, 12.85], [-2.19, 10.147, 12.977], [-4.799, 3.805, 13.494], [-0.033, 3.022, 13.782], [-0.597, 5.758, 14.059], [-4.965, 10.654, 14.07], [-3.781, 6.32, 14.212], [1.37, 7.755, 13.911], [-2.37, 4.12, 14.41], [-7.308, 3.762, 14.696], [1.624, 4.687, 14.657], [-3.583, 8.736, 14.739], [-1.157, 8.238, 14.97], [-1.078, 0.757, 14.973], [-0.411, 10.547, 15.134], [-6.418, 6.429, 15.497], [-5.118, 4.064, 16.367], [-2.639, 2.621, 16.394], [-2.324, 5.497, 16.504], [-2.47, 10.08, 16.58], [0.901, 6.545, 16.435], [0.056, 3.771, 16.465], [-5.338, 8.969, 16.518], [3.879, 7.382, 16.747], [0.41, 1.34, 17.08], [1.884, 8.791, 17.233], [-4.604, 6.542, 17.187], [-1.337, 7.661, 17.355], [-4.128, 10.375, 18.762], [1.277, 5.053, 18.484], [-5.318, 2.919, 18.565], [-2.015, 4.002, 18.63], [-2.825, 6.457, 19.079], [-6.201, 5.339, 18.716], [0.505, 7.554, 19.044], [3.643, 8.718, 19.169], [-5.262, 8.108, 19.151], [0.221, 2.854, 19.127], [-1.835, 9.286, 19.237], [-3.145, 1.754, 19.091], [2.565, 6.251, 20.496], [-0.534, 5.263, 20.461], [-2.683, 11.766, 20.452], [-4.005, 4.177, 20.373], [-4.689, 6.539, 21.005], [-7.836, 5.486, 20.998], [-1.402, 7.575, 20.99], [1.83, 8.726, 20.987], [-3.728, 9.099, 21.346], [1.702, 3.608, 21.46], [-0.4, 10.213, 21.517], [-1.563, 2.625, 21.312], [0.628, 6.988, 22.503], [-2.68, 5.78, 22.391], [3.891, 7.979, 22.389], [-5.804, 4.728, 22.568], [-5.74, 9.764, 22.855], [-0.335, 4.347, 22.806], [-2.556, 10.894, 22.829], [-3.484, 3.406, 22.836], [-4.876, 7.38, 23.426], [0.331, 1.981, 23.415], [-1.814, 8.433, 23.299], [1.731, 9.57, 23.374], [2.396, 7.094, 24.776], [-0.98, 5.957, 24.627], [-7.448, 3.922, 24.743], [-4.126, 5.081, 25.004], [1.504, 4.346, 24.73], [-1.912, 3.14, 25.013], [-3.934, 9.789, 24.736], [-0.617, 10.916, 24.51], [-6.389, 6.171, 25.205], [-0.972, 0.706, 25.352], [-3.069, 7.319, 25.243], [0.158, 8.24, 24.816]]}}, {"contact_face": "(001)", "contact_strains_percent": [3.8, -5.7], "area_angstrom2": 111.9, "formula": "As72In56Pd63", "electron_barrier_eV": -0.39, "hole_barrier_eV": 0.64, "interface_energy_J_per_m2": 0.56, "k_mesh": [4, 2, 1], "largest_force_eV_per_angstrom": 0.077, "relaxation_settled": true, "thickest_mixed_layer_angstrom": 2.9, "contact_atoms": 87, "contact_atoms_over_3.6_angstrom_from_the_semiconductors": 46, "structure_from_the_learned_potential": {"lattice_angstrom": [[8.638, 4.319, 0.0], [-8.638, 8.638, 0.0], [-1.807, 2.823, 37.77]], "species": ["As", "As", "As", "As", "As", "As", "As", "As", "Pd", "Pd", "Pd", "Pd", "Pd", "Pd", "In", "Pd", "Pd", "Pd", "Pd", "In", "Pd", "In", "Pd", "Pd", "In", "In", "In", "Pd", "As", "As", "As", "As", "As", "As", "Pd", "In", "In", "In", "In", "In", "In", "As", "As", "As", "As", "As", "As", "In", "In", "In", "In", "In", "In", "As", "As", "As", "As", "As", "As", "In", "In", "In", "In", "In", "In", "As", "As", "As", "As", "As", "As", "In", "In", "In", "In", "In", "In", "As", "As", "As", "As", "As", "As", "In", "In", "In", "In", "In", "In", "As", "As", "As", "As", "As", "As", "In", "In", "In", "In", "In", "In", "As", "As", "As", "As", "As", "As", "In", "In", "In", "In", "In", "In", "As", "As", "As", "As", "As", "As", "In", "In", "In", "In", "In", "In", "In", "In", "Pd", "Pd", "Pd", "Pd", "Pd", "Pd", "Pd", "Pd", "Pd", "Pd", "Pd", "Pd", "Pd", "Pd", "Pd", "Pd", "As", "As", "As", "As", "As", "As", "As", "As", "Pd", "Pd", "Pd", "Pd", "Pd", "Pd", "Pd", "Pd", "Pd", "Pd", "Pd", "Pd", "Pd", "Pd", "Pd", "Pd", "As", "As", "As", "As", "As", "As", "As", "As", "Pd", "Pd", "Pd", "Pd", "Pd", "Pd", "Pd", "Pd", "Pd", "Pd", "Pd", "Pd", "Pd", "Pd", "Pd", "Pd"], "cartesian_positions_angstrom": [[-2.543, 4.966, -14.651], [6.322, 6.169, -14.686], [-2.045, 8.113, -14.455], [-1.984, 11.396, -14.39], [1.7, 4.719, -14.648], [1.904, 7.753, -14.59], [1.423, 1.517, -14.149], [-6.633, 6.626, -14.136], [-0.349, 6.329, -13.812], [-0.169, 9.65, -13.627], [-0.353, 3.196, -13.665], [-8.479, 8.195, -13.361], [-4.938, 4.798, -13.293], [-5.571, 8.645, -12.904], [3.915, 2.914, -12.904], [6.044, 4.706, -12.708], [-2.845, 9.391, -12.42], [-2.304, 4.657, -12.25], [1.783, 4.789, -12.255], [4.076, 6.581, -12.153], [1.55, 7.776, -12.171], [-3.861, 6.808, -11.809], [1.487, 1.986, -11.654], [1.969, 10.686, -11.545], [-0.747, 10.726, -11.221], [-1.139, 2.179, -11.238], [-0.439, 6.298, -11.106], [-4.608, 10.563, -10.421], [-2.145, 8.448, -10.132], [-6.434, 8.576, -10.307], [6.449, 4.123, -10.176], [2.123, 3.767, -9.98], [2.089, 8.802, -9.937], [-2.053, 4.237, -9.806], [2.311, 6.266, -9.945], [-8.57, 8.697, -8.563], [-4.347, 4.29, -8.427], [-4.314, 8.605, -8.445], [4.336, 4.287, -8.481], [-0.0, 8.717, -8.324], [0.129, 4.297, -8.264], [0.003, 2.097, -6.859], [0.003, 6.514, -6.861], [-4.323, 6.465, -6.904], [4.332, 2.14, -6.899], [4.315, 6.44, -6.92], [-0.015, 10.906, -6.894], [-6.478, 6.478, -5.344], [2.16, 2.16, -5.344], [-2.16, 2.16, -5.344], [-2.16, 6.478, -5.344], [-2.16, 10.797, -5.344], [2.16, 6.478, -5.344], [-6.478, 8.638, -3.818], [2.16, 4.319, -3.818], [-2.16, 4.319, -3.818], [-2.16, 8.638, -3.818], [6.478, 4.319, -3.818], [2.16, 8.638, -3.818], [-4.319, 4.319, -2.29], [-4.319, 8.638, -2.29], [0.0, 0.0, -2.29], [0.0, 4.319, -2.29], [0.0, 8.638, -2.29], [4.319, 4.319, -2.29], [-4.319, 6.478, -0.764], [4.319, 2.16, -0.764], [0.0, 2.16, -0.764], [0.0, 6.478, -0.764], [0.0, 10.797, -0.764], [4.319, 6.478, -0.764], [-2.16, 2.16, 0.764], [-2.16, 6.478, 0.764], [-6.478, 6.478, 0.764], [2.16, 2.16, 0.764], [2.16, 6.478, 0.764], [-2.16, 10.797, 0.764], [-2.16, 4.319, 2.29], [-2.16, 8.638, 2.29], [-6.478, 8.638, 2.29], [2.16, 4.319, 2.29], [2.16, 8.638, 2.29], [6.478, 4.319, 2.29], [0.0, 0.0, 3.818], [0.0, 4.319, 3.818], [-4.319, 4.319, 3.818], [-4.319, 8.638, 3.818], [4.319, 4.319, 3.818], [0.0, 8.638, 3.818], [0.0, 2.16, 5.344], [0.0, 6.478, 5.344], [-4.319, 6.478, 5.344], [4.319, 2.16, 5.344], [4.319, 6.478, 5.344], [0.0, 10.797, 5.344], [-6.481, 6.474, 6.864], [2.167, 2.177, 6.835], [-2.169, 2.179, 6.871], [-2.165, 6.426, 6.855], [-2.16, 10.838, 6.85], [2.162, 6.509, 6.861], [6.511, 4.341, 8.423], [2.217, 4.324, 8.368], [-2.217, 8.631, 8.322], [2.1, 8.651, 8.444], [-6.405, 8.663, 8.372], [-2.184, 4.308, 8.476], [-0.142, 8.666, 9.881], [8.73, 4.453, 9.862], [-4.277, 8.542, 9.941], [0.08, 4.359, 9.876], [4.348, 4.195, 9.935], [-4.393, 4.254, 9.984], [-0.1, 10.909, 11.362], [4.283, 6.364, 11.497], [-4.334, 10.674, 11.577], [-0.072, 6.508, 11.467], [-4.373, 6.413, 11.586], [0.204, 2.272, 11.578], [-2.124, 2.537, 12.926], [-2.145, 5.842, 13.082], [1.81, 10.401, 13.122], [-2.57, 9.186, 13.644], [7.02, 3.542, 13.163], [1.832, 7.346, 13.151], [2.247, 0.841, 13.076], [2.017, 4.046, 13.218], [-4.622, 7.436, 13.955], [4.44, 2.818, 13.985], [-4.582, 4.459, 13.923], [3.957, 5.84, 13.948], [0.418, 2.404, 14.848], [0.292, 5.636, 14.757], [0.1, 8.924, 14.809], [-7.978, 8.018, 14.897], [-2.025, 4.055, 15.12], [-2.113, 7.194, 15.408], [6.57, 5.28, 15.111], [-1.827, 10.93, 15.549], [-5.759, 9.579, 15.675], [2.346, 7.344, 15.868], [-6.164, 5.97, 15.866], [2.592, 4.081, 15.855], [-4.327, 7.71, 16.467], [4.534, 2.554, 16.531], [-4.204, 4.429, 16.42], [4.434, 5.622, 16.446], [-0.039, 4.04, 16.748], [-0.04, 7.209, 16.783], [-0.158, 0.84, 16.772], [0.208, 10.563, 16.798], [6.401, 4.032, 17.624], [-2.033, 2.546, 17.546], [-2.086, 5.421, 17.574], [-1.717, 8.933, 17.588], [1.442, 8.805, 18.221], [-6.918, 8.041, 17.847], [1.61, 2.334, 17.798], [1.524, 5.606, 17.976], [3.778, 4.03, 18.526], [3.885, 7.152, 18.296], [-4.786, 6.054, 18.33], [-4.451, 9.454, 18.274], [-0.238, 3.929, 19.372], [-0.511, 6.958, 19.332], [-0.491, 11.005, 19.156], [-0.325, 0.988, 19.334], [5.956, 3.934, 20.004], [-2.489, 2.747, 19.974], [-2.795, 5.996, 19.875], [-2.446, 9.291, 19.915], [2.092, 3.957, 20.364], [2.022, 7.176, 20.153], [-6.737, 6.379, 19.91], [2.127, 0.974, 19.944], [-4.543, 4.298, 20.652], [-4.644, 7.883, 20.588], [4.171, 2.259, 20.748], [4.105, 5.734, 20.86], [-7.996, 8.121, 21.512], [0.444, 2.675, 21.907], [0.614, 5.606, 21.672], [0.345, 9.026, 21.148], [-1.977, 4.434, 21.7], [-2.092, 7.55, 21.664], [-1.844, 10.955, 21.71], [6.789, 5.443, 21.755], [2.907, 4.003, 22.765], [2.445, 7.466, 22.745], [-6.058, 6.063, 22.316], [-5.964, 9.711, 22.796]]}, "structure_relaxed_in_r2scan": {"lattice_angstrom": [[8.638, 4.319, 0.0], [-8.638, 8.638, 0.0], [-1.808, 2.798, 37.821]], "species": ["As", "As", "As", "As", "As", "As", "As", "As", "Pd", "Pd", "Pd", "Pd", "Pd", "Pd", "In", "Pd", "Pd", "Pd", "Pd", "In", "Pd", "In", "Pd", "Pd", "In", "In", "In", "Pd", "As", "As", "As", "As", "As", "As", "Pd", "In", "In", "In", "In", "In", "In", "As", "As", "As", "As", "As", "As", "In", "In", "In", "In", "In", "In", "As", "As", "As", "As", "As", "As", "In", "In", "In", "In", "In", "In", "As", "As", "As", "As", "As", "As", "In", "In", "In", "In", "In", "In", "As", "As", "As", "As", "As", "As", "In", "In", "In", "In", "In", "In", "As", "As", "As", "As", "As", "As", "In", "In", "In", "In", "In", "In", "As", "As", "As", "As", "As", "As", "In", "In", "In", "In", "In", "In", "As", "As", "As", "As", "As", "As", "In", "In", "In", "In", "In", "In", "In", "In", "Pd", "Pd", "Pd", "Pd", "Pd", "Pd", "Pd", "Pd", "Pd", "Pd", "Pd", "Pd", "Pd", "Pd", "Pd", "Pd", "As", "As", "As", "As", "As", "As", "As", "As", "Pd", "Pd", "Pd", "Pd", "Pd", "Pd", "Pd", "Pd", "Pd", "Pd", "Pd", "Pd", "Pd", "Pd", "Pd", "Pd", "As", "As", "As", "As", "As", "As", "As", "As", "Pd", "Pd", "Pd", "Pd", "Pd", "Pd", "Pd", "Pd", "Pd", "Pd", "Pd", "Pd", "Pd", "Pd", "Pd", "Pd"], "cartesian_positions_angstrom": [[-2.519, 4.92, -14.685], [6.305, 6.214, -14.714], [-2.077, 8.104, -14.481], [-1.982, 11.398, -14.425], [1.703, 4.714, -14.656], [1.85, 7.82, -14.572], [1.51, 1.536, -14.216], [-6.628, 6.673, -14.17], [-0.277, 6.325, -13.858], [-0.142, 9.68, -13.654], [-0.357, 3.141, -13.685], [-8.461, 8.242, -13.413], [-4.879, 4.771, -13.266], [-5.574, 8.622, -12.886], [3.932, 2.913, -12.872], [6.068, 4.736, -12.728], [-2.841, 9.39, -12.432], [-2.246, 4.715, -12.274], [1.775, 4.727, -12.266], [4.064, 6.542, -12.155], [1.598, 7.799, -12.16], [-3.85, 6.817, -11.833], [1.465, 1.934, -11.65], [1.976, 10.665, -11.532], [-0.759, 10.755, -11.258], [-1.152, 2.217, -11.236], [-0.416, 6.37, -11.13], [-4.672, 10.498, -10.426], [-2.18, 8.491, -10.107], [-6.436, 8.522, -10.271], [6.496, 4.177, -10.176], [2.101, 3.723, -9.986], [2.064, 8.793, -9.905], [-2.056, 4.291, -9.806], [2.31, 6.228, -9.97], [-8.534, 8.726, -8.564], [-4.353, 4.27, -8.436], [-4.341, 8.596, -8.429], [4.336, 4.239, -8.532], [-0.03, 8.739, -8.315], [0.122, 4.314, -8.27], [0.005, 2.119, -6.847], [-0.0, 6.531, -6.851], [-4.326, 6.444, -6.89], [4.332, 2.137, -6.872], [4.315, 6.409, -6.925], [-0.019, 10.932, -6.881], [-6.478, 6.478, -5.344], [2.16, 2.16, -5.344], [-2.16, 2.16, -5.344], [-2.16, 6.478, -5.344], [-2.16, 10.797, -5.344], [2.16, 6.478, -5.344], [-6.478, 8.638, -3.818], [2.16, 4.319, -3.818], [-2.16, 4.319, -3.818], [-2.16, 8.638, -3.818], [6.478, 4.319, -3.818], [2.16, 8.638, -3.818], [-4.319, 4.319, -2.29], [-4.319, 8.638, -2.29], [0.0, 0.0, -2.29], [0.0, 4.319, -2.29], [0.0, 8.638, -2.29], [4.319, 4.319, -2.29], [-4.319, 6.478, -0.764], [4.319, 2.16, -0.764], [0.0, 2.16, -0.764], [0.0, 6.478, -0.764], [0.0, 10.797, -0.764], [4.319, 6.478, -0.764], [-2.16, 2.16, 0.764], [-2.16, 6.478, 0.764], [-6.478, 6.478, 0.764], [2.16, 2.16, 0.764], [2.16, 6.478, 0.764], [-2.16, 10.797, 0.764], [-2.16, 4.319, 2.29], [-2.16, 8.638, 2.29], [-6.478, 8.638, 2.29], [2.16, 4.319, 2.29], [2.16, 8.638, 2.29], [6.478, 4.319, 2.29], [0.0, 0.0, 3.818], [0.0, 4.319, 3.818], [-4.319, 4.319, 3.818], [-4.319, 8.638, 3.818], [4.319, 4.319, 3.818], [0.0, 8.638, 3.818], [0.0, 2.16, 5.344], [0.0, 6.478, 5.344], [-4.319, 6.478, 5.344], [4.319, 2.16, 5.344], [4.319, 6.478, 5.344], [0.0, 10.797, 5.344], [-6.479, 6.476, 6.874], [2.17, 2.172, 6.849], [-2.168, 2.18, 6.886], [-2.164, 6.419, 6.866], [-2.162, 10.833, 6.863], [2.162, 6.514, 6.866], [6.487, 4.335, 8.412], [2.215, 4.334, 8.348], [-2.232, 8.622, 8.314], [2.096, 8.65, 8.429], [-6.396, 8.657, 8.364], [-2.175, 4.31, 8.469], [-0.151, 8.638, 9.87], [8.723, 4.429, 9.834], [-4.278, 8.527, 9.977], [0.092, 4.355, 9.888], [4.32, 4.207, 9.96], [-4.396, 4.244, 9.979], [-0.074, 10.879, 11.307], [4.307, 6.388, 11.496], [-4.339, 10.676, 11.56], [-0.078, 6.51, 11.451], [-4.379, 6.376, 11.582], [0.186, 2.23, 11.508], [-2.089, 2.471, 12.936], [-2.157, 5.869, 13.096], [1.807, 10.459, 13.131], [-2.513, 9.18, 13.658], [7.089, 3.511, 13.145], [1.824, 7.313, 13.188], [2.231, 0.898, 13.052], [2.005, 4.073, 13.264], [-4.619, 7.471, 13.984], [4.482, 2.825, 13.977], [-4.632, 4.497, 13.918], [3.976, 5.862, 13.978], [0.377, 2.409, 14.814], [0.244, 5.679, 14.773], [0.097, 8.927, 14.785], [-7.914, 8.049, 14.848], [-2.039, 4.032, 15.09], [-2.155, 7.198, 15.445], [6.561, 5.202, 15.116], [-1.787, 10.948, 15.532], [-5.782, 9.656, 15.672], [2.327, 7.346, 15.901], [-6.186, 5.971, 15.894], [2.541, 4.091, 15.872], [-4.351, 7.771, 16.5], [4.578, 2.6, 16.5], [-4.191, 4.432, 16.412], [4.44, 5.624, 16.457], [0.012, 4.05, 16.763], [-0.08, 7.228, 16.837], [-0.118, 0.817, 16.798], [0.211, 10.556, 16.823], [6.47, 3.968, 17.681], [-1.954, 2.494, 17.512], [-2.05, 5.348, 17.586], [-1.738, 9.004, 17.584], [1.501, 8.78, 18.232], [-6.878, 8.053, 17.895], [1.614, 2.332, 17.868], [1.572, 5.63, 18.076], [3.813, 3.988, 18.482], [3.972, 7.159, 18.31], [-4.725, 6.037, 18.322], [-4.438, 9.534, 18.26], [-0.236, 3.945, 19.379], [-0.524, 7.022, 19.338], [-0.401, 10.954, 19.195], [-0.323, 0.96, 19.379], [5.901, 3.949, 20.041], [-2.479, 2.756, 19.948], [-2.77, 5.971, 19.873], [-2.396, 9.268, 19.926], [2.121, 4.019, 20.344], [2.025, 7.18, 20.149], [-6.651, 6.341, 19.906], [2.092, 0.969, 20.03], [-4.583, 4.3, 20.674], [-4.666, 7.924, 20.564], [4.12, 2.275, 20.786], [4.104, 5.71, 20.856], [-8.056, 8.082, 21.544], [0.453, 2.66, 21.859], [0.514, 5.65, 21.621], [0.283, 9.047, 21.257], [-1.998, 4.406, 21.725], [-2.106, 7.517, 21.683], [-1.893, 10.959, 21.715], [6.784, 5.452, 21.772], [2.855, 4.002, 22.819], [2.419, 7.435, 22.804], [-6.095, 6.075, 22.327], [-5.998, 9.657, 22.818]]}}, {"contact_face": "(001)", "contact_strains_percent": [3.8, -5.7], "area_angstrom2": 111.9, "formula": "As81In49Pd76", "electron_barrier_eV": -0.44, "hole_barrier_eV": 0.69, "interface_energy_J_per_m2": 0.65, "rough_electron_barriers_at_the_semiconductors_upper_and_lower_faces_from_the_field_in_its_middle_eV": [-0.5, -0.39], "k_mesh": [4, 2, 1], "largest_force_eV_per_angstrom": 0.033, "relaxation_settled": true, "thickest_mixed_layer_angstrom": 0.0, "contact_atoms": 115, "contact_atoms_over_3.6_angstrom_from_the_semiconductors": 82, "structure_from_the_learned_potential": {"lattice_angstrom": [[4.319, 8.638, 0.0], [-8.638, 8.638, 0.0], [-5.143, 2.799, 39.459]], "species": ["Pd", "Pd", "Pd", "Pd", "As", "As", "As", "As", "As", "As", "As", "Pd", "Pd", "Pd", "Pd", "Pd", "Pd", "Pd", "Pd", "Pd", "Pd", "Pd", "Pd", "In", "In", "In", "In", "In", "In", "In", "As", "As", "As", "As", "As", "As", "In", "In", "In", "In", "In", "In", "As", "As", "As", "As", "As", "As", "In", "In", "In", "In", "In", "In", "As", "As", "As", "As", "As", "As", "In", "In", "In", "In", "In", "In", "As", "As", "As", "As", "As", "As", "In", "In", "In", "In", "In", "In", "As", "As", "As", "As", "As", "As", "In", "In", "In", "In", "In", "In", "As", "As", "As", "As", "As", "As", "In", "In", "In", "In", "In", "In", "As", "As", "As", "As", "As", "As", "In", "In", "In", "In", "In", "In", "As", "Pd", "As", "As", "As", "As", "As", "As", "As", "Pd", "Pd", "Pd", "Pd", "Pd", "Pd", "Pd", "Pd", "Pd", "Pd", "Pd", "Pd", "Pd", "Pd", "Pd", "As", "As", "As", "As", "As", "As", "As", "As", "Pd", "Pd", "Pd", "Pd", "Pd", "Pd", "Pd", "Pd", "Pd", "Pd", "Pd", "Pd", "Pd", "Pd", "Pd", "Pd", "As", "As", "As", "As", "As", "As", "As", "As", "Pd", "Pd", "Pd", "Pd", "Pd", "Pd", "Pd", "Pd", "Pd", "Pd", "Pd", "Pd", "Pd", "Pd", "Pd", "Pd", "As", "As", "As", "As", "As", "As", "As", "As", "Pd", "Pd", "Pd", "Pd", "Pd", "Pd", "Pd", "Pd", "Pd", "Pd", "Pd", "Pd"], "cartesian_positions_angstrom": [[-4.027, 13.972, -15.554], [1.184, 5.565, -15.354], [-5.224, 5.406, -15.338], [-2.133, 5.745, -15.235], [-2.433, 12.217, -14.621], [-3.465, 3.657, -14.609], [-5.757, 12.415, -14.728], [-0.245, 3.592, -14.554], [-5.797, 8.308, -14.385], [1.498, 8.182, -14.436], [-2.106, 8.199, -14.207], [-7.146, 10.368, -13.882], [-1.542, 1.578, -13.816], [-3.981, 9.87, -13.553], [-0.216, 9.917, -13.539], [-2.731, 15.074, -13.491], [3.085, 6.498, -13.551], [-4.009, 6.845, -13.292], [-0.251, 6.809, -13.258], [-4.124, 12.644, -12.879], [-0.734, 12.69, -12.777], [-1.829, 4.339, -12.787], [1.31, 4.295, -12.743], [4.456, 8.499, -12.534], [-2.156, 10.585, -11.641], [-5.756, 10.703, -11.591], [1.418, 10.714, -11.528], [-5.687, 6.498, -11.243], [-2.177, 6.599, -11.311], [1.606, 6.592, -11.315], [-2.116, 12.87, -10.083], [2.127, 4.241, -10.082], [-2.169, 4.234, -10.014], [-6.43, 8.686, -9.941], [2.108, 8.711, -9.882], [-2.155, 8.696, -9.78], [-4.318, 12.999, -8.521], [0.001, 4.232, -8.454], [-0.016, 12.93, -8.426], [-8.623, 8.647, -8.396], [-4.338, 8.68, -8.285], [0.006, 8.622, -8.266], [0.002, 2.141, -6.872], [0.001, 6.391, -6.891], [0.003, 10.818, -6.844], [-4.322, 6.452, -6.886], [-4.32, 10.889, -6.884], [-4.314, 15.105, -6.926], [-6.478, 6.478, -5.344], [-6.478, 10.797, -5.344], [2.16, 6.478, -5.344], [-2.16, 2.16, -5.344], [-2.16, 6.478, -5.344], [-2.16, 10.797, -5.344], [-6.478, 8.638, -3.818], [-6.478, 12.957, -3.818], [2.16, 8.638, -3.818], [-2.16, 4.319, -3.818], [-2.16, 8.638, -3.818], [-2.16, 12.957, -3.818], [0.0, 12.957, -2.29], [-4.319, 8.638, -2.29], [-4.319, 12.957, -2.29], [-4.319, 17.276, -2.29], [0.0, 4.319, -2.29], [0.0, 8.638, -2.29], [-4.319, 6.478, -0.764], [-4.319, 10.797, -0.764], [-4.319, 15.116, -0.764], [0.0, 2.16, -0.764], [0.0, 6.478, -0.764], [0.0, 10.797, -0.764], [-2.16, 2.16, 0.764], [-2.16, 6.478, 0.764], [-2.16, 10.797, 0.764], [-2.16, 15.116, 0.764], [-6.478, 10.797, 0.764], [2.16, 6.478, 0.764], [-2.16, 4.319, 2.29], [-2.16, 8.638, 2.29], [-2.16, 12.957, 2.29], [-6.478, 8.638, 2.29], [-6.478, 12.957, 2.29], [2.16, 8.638, 2.29], [-4.319, 17.276, 3.818], [0.0, 4.319, 3.818], [0.0, 8.638, 3.818], [0.0, 12.957, 3.818], [-4.319, 8.638, 3.818], [-4.319, 12.957, 3.818], [0.0, 2.16, 5.344], [0.0, 6.478, 5.344], [0.0, 10.797, 5.344], [-4.319, 6.478, 5.344], [-4.319, 10.797, 5.344], [-4.319, 15.116, 5.344], [-2.165, 15.152, 6.86], [-6.477, 10.779, 6.838], [2.164, 6.514, 6.845], [2.157, 10.79, 6.827], [-2.159, 6.538, 6.861], [-2.159, 10.767, 6.884], [-2.17, 4.326, 8.312], [-6.476, 12.96, 8.331], [-2.193, 12.973, 8.372], [2.221, 8.664, 8.414], [-6.53, 8.66, 8.45], [-2.157, 8.633, 8.521], [-0.007, 4.172, 9.82], [-0.006, 12.907, 9.84], [-4.358, 12.793, 9.908], [0.142, 8.556, 10.023], [-4.446, 8.541, 10.067], [-8.653, 8.647, 10.063], [-2.052, 6.282, 11.603], [-2.134, 8.856, 11.584], [-4.245, 15.02, 11.651], [1.062, 6.496, 11.714], [-1.741, 2.353, 11.662], [-5.244, 6.436, 11.746], [-7.01, 11.037, 11.666], [-0.798, 11.032, 11.755], [-3.666, 10.906, 11.755], [-5.92, 13.273, 12.357], [-2.447, 13.178, 12.445], [-3.6, 4.562, 12.477], [-0.378, 4.536, 12.438], [0.883, 9.43, 12.6], [-0.032, 0.865, 12.634], [-5.417, 9.412, 12.646], [-7.008, 7.171, 13.381], [2.733, 7.253, 13.36], [-3.62, 7.22, 13.414], [-0.608, 7.162, 13.447], [-1.881, 2.797, 14.089], [-7.258, 11.512, 14.101], [-4.152, 11.604, 14.108], [-0.768, 11.486, 14.168], [-3.583, 5.028, 14.956], [-2.535, 13.508, 14.917], [-0.364, 4.961, 14.934], [-5.783, 13.6, 14.862], [-4.03, 9.094, 15.018], [-7.275, 9.052, 15.0], [-0.74, 9.056, 15.081], [2.487, 9.077, 15.038], [-4.337, 15.542, 15.682], [1.1, 6.951, 15.698], [-5.352, 6.898, 15.643], [-2.153, 6.955, 15.807], [0.88, 10.56, 16.327], [-2.421, 10.533, 16.26], [-0.194, 1.927, 16.312], [-5.673, 10.52, 16.279], [-4.169, 12.885, 16.687], [1.329, 4.29, 16.678], [-0.862, 12.889, 16.689], [-1.924, 4.271, 16.684], [-3.963, 8.504, 17.501], [-7.132, 8.429, 17.483], [-0.578, 8.488, 17.548], [2.64, 8.499, 17.512], [-4.326, 15.046, 18.137], [1.057, 6.462, 18.162], [-5.496, 6.449, 18.087], [-2.234, 6.488, 18.256], [-4.006, 10.952, 18.397], [-7.28, 10.979, 18.412], [-0.8, 10.951, 18.339], [-1.854, 2.351, 18.387], [-3.48, 4.301, 19.01], [-2.476, 12.95, 19.008], [-0.2, 4.297, 19.047], [-5.682, 12.856, 19.096], [-0.104, 0.705, 19.809], [1.024, 9.318, 19.78], [-5.634, 9.412, 19.725], [-2.338, 9.256, 19.716], [-4.017, 6.962, 19.958], [-7.061, 6.965, 19.969], [-0.546, 6.945, 20.012], [2.715, 6.936, 19.917], [-3.955, 11.385, 20.91], [-7.305, 11.439, 21.071], [-0.787, 11.412, 20.777], [-1.81, 2.832, 20.877], [-3.588, 4.804, 21.45], [-2.512, 13.477, 21.48], [-0.284, 4.772, 21.546], [-5.765, 13.458, 21.568], [-3.986, 8.944, 21.688], [-7.136, 8.962, 21.787], [-0.684, 8.946, 21.614], [2.6, 8.92, 21.739], [-4.328, 15.556, 22.304], [1.204, 6.696, 22.238], [-5.619, 6.947, 22.395], [-2.383, 6.966, 22.188], [0.87, 10.467, 22.986], [-2.26, 10.417, 23.035], [-0.448, 1.998, 23.351], [-5.566, 10.571, 23.236], [-4.07, 12.941, 23.334], [1.335, 4.228, 23.572], [-0.864, 12.874, 23.205], [-1.978, 4.395, 23.309]]}, "structure_relaxed_in_r2scan": {"lattice_angstrom": [[4.319, 8.638, 0.0], [-8.638, 8.638, 0.0], [-5.132, 2.853, 39.506]], "species": ["Pd", "Pd", "Pd", "Pd", "As", "As", "As", "As", "As", "As", "As", "Pd", "Pd", "Pd", "Pd", "Pd", "Pd", "Pd", "Pd", "Pd", "Pd", "Pd", "Pd", "In", "In", "In", "In", "In", "In", "In", "As", "As", "As", "As", "As", "As", "In", "In", "In", "In", "In", "In", "As", "As", "As", "As", "As", "As", "In", "In", "In", "In", "In", "In", "As", "As", "As", "As", "As", "As", "In", "In", "In", "In", "In", "In", "As", "As", "As", "As", "As", "As", "In", "In", "In", "In", "In", "In", "As", "As", "As", "As", "As", "As", "In", "In", "In", "In", "In", "In", "As", "As", "As", "As", "As", "As", "In", "In", "In", "In", "In", "In", "As", "As", "As", "As", "As", "As", "In", "In", "In", "In", "In", "In", "As", "Pd", "As", "As", "As", "As", "As", "As", "As", "Pd", "Pd", "Pd", "Pd", "Pd", "Pd", "Pd", "Pd", "Pd", "Pd", "Pd", "Pd", "Pd", "Pd", "Pd", "As", "As", "As", "As", "As", "As", "As", "As", "Pd", "Pd", "Pd", "Pd", "Pd", "Pd", "Pd", "Pd", "Pd", "Pd", "Pd", "Pd", "Pd", "Pd", "Pd", "Pd", "As", "As", "As", "As", "As", "As", "As", "As", "Pd", "Pd", "Pd", "Pd", "Pd", "Pd", "Pd", "Pd", "Pd", "Pd", "Pd", "Pd", "Pd", "Pd", "Pd", "Pd", "As", "As", "As", "As", "As", "As", "As", "As", "Pd", "Pd", "Pd", "Pd", "Pd", "Pd", "Pd", "Pd", "Pd", "Pd", "Pd", "Pd"], "cartesian_positions_angstrom": [[-4.043, 13.984, -15.534], [1.169, 5.573, -15.375], [-5.245, 5.415, -15.355], [-2.11, 5.663, -15.212], [-2.447, 12.202, -14.64], [-3.491, 3.62, -14.65], [-5.794, 12.399, -14.8], [-0.283, 3.577, -14.601], [-5.799, 8.281, -14.448], [1.456, 8.19, -14.491], [-2.125, 8.214, -14.194], [-7.125, 10.37, -13.914], [-1.537, 1.565, -13.849], [-4.048, 9.88, -13.562], [-0.214, 9.939, -13.554], [-2.703, 15.053, -13.471], [3.058, 6.514, -13.582], [-4.039, 6.846, -13.282], [-0.253, 6.824, -13.229], [-4.178, 12.662, -12.933], [-0.738, 12.727, -12.807], [-1.838, 4.323, -12.784], [1.266, 4.319, -12.784], [4.472, 8.484, -12.621], [-2.187, 10.614, -11.688], [-5.78, 10.725, -11.6], [1.403, 10.718, -11.552], [-5.677, 6.521, -11.21], [-2.203, 6.621, -11.324], [1.63, 6.62, -11.326], [-2.106, 12.875, -10.06], [2.133, 4.263, -10.083], [-2.162, 4.241, -10.022], [-6.403, 8.717, -9.906], [2.109, 8.737, -9.864], [-2.145, 8.731, -9.784], [-4.313, 13.019, -8.541], [0.003, 4.216, -8.485], [0.005, 12.929, -8.446], [-8.611, 8.65, -8.401], [-4.308, 8.694, -8.275], [0.005, 8.627, -8.268], [0.003, 2.144, -6.856], [0.0, 6.386, -6.887], [0.006, 10.825, -6.83], [-4.319, 6.454, -6.874], [-4.319, 10.909, -6.867], [-4.316, 15.113, -6.905], [-6.478, 6.478, -5.344], [-6.478, 10.797, -5.344], [2.16, 6.478, -5.344], [-2.16, 2.16, -5.344], [-2.16, 6.478, -5.344], [-2.16, 10.797, -5.344], [-6.478, 8.638, -3.818], [-6.478, 12.957, -3.818], [2.16, 8.638, -3.818], [-2.16, 4.319, -3.818], [-2.16, 8.638, -3.818], [-2.16, 12.957, -3.818], [0.0, 12.957, -2.29], [-4.319, 8.638, -2.29], [-4.319, 12.957, -2.29], [-4.319, 17.276, -2.29], [0.0, 4.319, -2.29], [0.0, 8.638, -2.29], [-4.319, 6.478, -0.764], [-4.319, 10.797, -0.764], [-4.319, 15.116, -0.764], [0.0, 2.16, -0.764], [0.0, 6.478, -0.764], [0.0, 10.797, -0.764], [-2.16, 2.16, 0.764], [-2.16, 6.478, 0.764], [-2.16, 10.797, 0.764], [-2.16, 15.116, 0.764], [-6.478, 10.797, 0.764], [2.16, 6.478, 0.764], [-2.16, 4.319, 2.29], [-2.16, 8.638, 2.29], [-2.16, 12.957, 2.29], [-6.478, 8.638, 2.29], [-6.478, 12.957, 2.29], [2.16, 8.638, 2.29], [-4.319, 17.276, 3.818], [0.0, 4.319, 3.818], [0.0, 8.638, 3.818], [0.0, 12.957, 3.818], [-4.319, 8.638, 3.818], [-4.319, 12.957, 3.818], [0.0, 2.16, 5.344], [0.0, 6.478, 5.344], [0.0, 10.797, 5.344], [-4.319, 6.478, 5.344], [-4.319, 10.797, 5.344], [-4.319, 15.116, 5.344], [-2.166, 15.155, 6.877], [-6.479, 10.767, 6.856], [2.165, 6.529, 6.864], [2.158, 10.765, 6.842], [-2.16, 6.546, 6.858], [-2.159, 10.753, 6.89], [-2.184, 4.325, 8.28], [-6.489, 12.96, 8.319], [-2.205, 12.962, 8.354], [2.194, 8.661, 8.449], [-6.511, 8.654, 8.463], [-2.162, 8.622, 8.508], [-0.035, 4.256, 9.821], [-0.01, 12.94, 9.835], [-4.373, 12.823, 9.907], [0.089, 8.561, 10.071], [-4.407, 8.535, 10.099], [-8.645, 8.684, 10.1], [-2.05, 6.264, 11.651], [-2.138, 8.851, 11.759], [-4.268, 15.013, 11.604], [1.044, 6.426, 11.678], [-1.837, 2.391, 11.701], [-5.26, 6.383, 11.695], [-7.027, 11.054, 11.667], [-0.873, 11.063, 11.713], [-3.694, 10.901, 11.727], [-5.885, 13.243, 12.394], [-2.474, 13.153, 12.426], [-3.549, 4.47, 12.473], [-0.317, 4.394, 12.465], [0.764, 9.419, 12.63], [-0.065, 0.89, 12.656], [-5.403, 9.38, 12.641], [-7.051, 7.201, 13.317], [2.702, 7.302, 13.286], [-3.692, 7.173, 13.426], [-0.582, 7.08, 13.462], [-1.898, 2.733, 14.134], [-7.145, 11.414, 14.132], [-4.099, 11.487, 14.127], [-0.752, 11.428, 14.167], [-3.571, 4.998, 14.965], [-2.475, 13.38, 14.888], [-0.332, 4.896, 14.936], [-5.786, 13.624, 14.888], [-3.948, 9.028, 15.083], [-7.159, 9.015, 15.042], [-0.627, 9.0, 15.104], [2.576, 9.043, 15.07], [-4.42, 15.684, 15.658], [1.101, 6.994, 15.684], [-5.474, 6.971, 15.624], [-2.188, 7.032, 15.777], [0.87, 10.642, 16.408], [-2.384, 10.562, 16.345], [-0.171, 1.974, 16.362], [-5.62, 10.597, 16.401], [-4.16, 12.971, 16.621], [1.331, 4.316, 16.689], [-0.855, 12.947, 16.697], [-1.908, 4.324, 16.681], [-3.972, 8.509, 17.547], [-7.148, 8.498, 17.517], [-0.594, 8.526, 17.574], [2.563, 8.584, 17.554], [-4.302, 15.053, 18.122], [1.067, 6.458, 18.169], [-5.48, 6.442, 18.097], [-2.219, 6.498, 18.236], [-4.022, 10.933, 18.441], [-7.268, 10.982, 18.463], [-0.795, 10.969, 18.374], [-1.822, 2.342, 18.426], [-3.441, 4.243, 19.007], [-2.556, 12.903, 18.982], [-0.237, 4.28, 19.034], [-5.64, 12.827, 19.078], [-0.059, 0.64, 19.859], [1.012, 9.3, 19.86], [-5.607, 9.342, 19.818], [-2.336, 9.218, 19.789], [-3.973, 6.887, 19.963], [-7.025, 6.918, 19.951], [-0.536, 6.932, 19.99], [2.736, 6.913, 19.89], [-3.944, 11.35, 20.988], [-7.283, 11.443, 21.063], [-0.816, 11.423, 20.8], [-1.731, 2.781, 20.922], [-3.572, 4.764, 21.445], [-2.518, 13.49, 21.467], [-0.278, 4.831, 21.537], [-5.77, 13.483, 21.561], [-3.973, 8.912, 21.715], [-7.127, 8.99, 21.867], [-0.681, 8.954, 21.665], [2.631, 8.912, 21.763], [-4.332, 15.603, 22.285], [1.198, 6.773, 22.238], [-5.591, 6.976, 22.397], [-2.338, 6.97, 22.192], [0.854, 10.528, 23.007], [-2.189, 10.472, 23.122], [-0.385, 2.018, 23.416], [-5.626, 10.639, 23.335], [-4.077, 12.986, 23.335], [1.287, 4.306, 23.556], [-0.864, 12.916, 23.217], [-1.962, 4.409, 23.302]]}}, {"contact_face": "(010)", "contact_strains_percent": [5.3, -4.6], "area_angstrom2": 111.9, "formula": "As89In54Pd82", "electron_barrier_eV": -0.34, "hole_barrier_eV": 0.59, "interface_energy_J_per_m2": 0.68, "k_mesh": [4, 2, 1], "largest_force_eV_per_angstrom": 0.083, "relaxation_settled": true, "thickest_mixed_layer_angstrom": 1.4, "contact_atoms": 122, "contact_atoms_over_3.6_angstrom_from_the_semiconductors": 88, "structure_from_the_learned_potential": {"lattice_angstrom": [[4.319, 8.638, 0.0], [-8.638, 8.638, 0.0], [5.667, -0.635, 43.654]], "species": ["As", "As", "As", "As", "As", "Pd", "Pd", "Pd", "Pd", "Pd", "Pd", "Pd", "Pd", "Pd", "Pd", "Pd", "Pd", "Pd", "Pd", "Pd", "As", "As", "As", "As", "As", "Pd", "Pd", "Pd", "Pd", "Pd", "Pd", "In", "In", "In", "In", "In", "In", "As", "As", "As", "As", "As", "As", "In", "In", "In", "In", "In", "In", "As", "As", "As", "As", "As", "As", "In", "In", "In", "In", "In", "In", "As", "As", "As", "As", "As", "As", "In", "In", "In", "In", "In", "In", "As", "As", "As", "As", "As", "As", "In", "In", "In", "In", "In", "In", "As", "As", "As", "As", "As", "As", "In", "In", "In", "In", "In", "In", "As", "As", "As", "As", "As", "As", "In", "In", "In", "In", "In", "In", "As", "As", "As", "As", "As", "As", "In", "In", "In", "In", "In", "In", "As", "As", "As", "As", "As", "As", "In", "Pd", "In", "In", "In", "In", "In", "Pd", "As", "Pd", "As", "Pd", "Pd", "As", "Pd", "Pd", "As", "Pd", "As", "Pd", "Pd", "Pd", "As", "Pd", "Pd", "Pd", "Pd", "Pd", "Pd", "Pd", "Pd", "Pd", "Pd", "As", "As", "As", "As", "As", "As", "As", "As", "As", "As", "Pd", "Pd", "Pd", "Pd", "Pd", "Pd", "Pd", "Pd", "Pd", "Pd", "Pd", "Pd", "Pd", "Pd", "Pd", "As", "As", "As", "As", "As", "Pd", "Pd", "Pd", "Pd", "Pd", "Pd", "Pd", "Pd", "Pd", "Pd", "As", "As", "As", "As", "As", "Pd", "Pd", "Pd", "Pd", "Pd", "Pd", "Pd", "Pd", "Pd", "Pd", "Pd", "Pd", "Pd", "Pd", "Pd", "As", "As", "As", "As", "As"], "cartesian_positions_angstrom": [[-5.425, 8.653, -16.008], [0.593, 10.377, -15.94], [1.472, 6.892, -15.963], [-6.297, 12.079, -15.863], [-4.574, 5.222, -15.807], [-7.504, 9.847, -15.656], [0.224, 4.715, -15.722], [-0.574, 8.184, -15.642], [-1.488, 11.684, -15.63], [-2.308, 15.182, -15.64], [-1.388, 2.343, -15.379], [-3.11, 9.34, -15.425], [3.787, 7.584, -15.341], [-2.256, 5.899, -15.313], [-4.024, 12.953, -15.312], [-5.27, 10.54, -14.08], [2.386, 5.454, -14.044], [1.637, 8.778, -14.013], [-3.546, 3.64, -14.018], [-4.46, 7.143, -13.944], [-2.139, 7.877, -13.61], [-3.013, 11.311, -13.617], [-1.216, 4.319, -13.631], [-0.421, 0.967, -13.47], [-3.957, 14.815, -13.439], [-0.818, 10.014, -13.401], [0.862, 3.068, -13.477], [-7.002, 8.322, -13.346], [-0.117, 6.527, -13.297], [-1.823, 13.486, -13.392], [-3.626, 9.284, -12.069], [1.406, 10.614, -11.78], [1.923, 6.45, -11.56], [-5.612, 6.757, -11.527], [-6.11, 10.695, -11.533], [-1.555, 6.384, -11.079], [-1.624, 10.945, -11.055], [2.102, 8.636, -10.047], [-6.423, 12.908, -10.035], [-2.166, 4.075, -10.01], [-2.04, 13.232, -9.938], [-6.508, 8.652, -9.897], [-2.324, 8.621, -9.852], [0.04, 4.21, -8.463], [-4.299, 13.03, -8.456], [4.226, 8.63, -8.437], [0.022, 8.614, -8.381], [-4.235, 4.342, -8.362], [-4.439, 8.673, -8.249], [0.001, 2.119, -6.88], [-0.01, 6.409, -6.925], [-0.002, 10.788, -6.885], [-4.311, 6.473, -6.835], [-4.307, 10.888, -6.878], [-4.324, 15.139, -6.885], [-6.478, 6.478, -5.344], [-6.478, 10.797, -5.344], [2.16, 6.478, -5.344], [-2.16, 2.16, -5.344], [-2.16, 6.478, -5.344], [-2.16, 10.797, -5.344], [-6.478, 8.638, -3.818], [-6.478, 12.957, -3.818], [2.16, 8.638, -3.818], [-2.16, 4.319, -3.818], [-2.16, 8.638, -3.818], [-2.16, 12.957, -3.818], [0.0, 12.957, -2.29], [-4.319, 8.638, -2.29], [-4.319, 12.957, -2.29], [-4.319, 17.276, -2.29], [0.0, 4.319, -2.29], [0.0, 8.638, -2.29], [-4.319, 6.478, -0.764], [-4.319, 10.797, -0.764], [-4.319, 15.116, -0.764], [0.0, 2.16, -0.764], [0.0, 6.478, -0.764], [0.0, 10.797, -0.764], [-2.16, 2.16, 0.764], [-2.16, 6.478, 0.764], [-2.16, 10.797, 0.764], [-2.16, 15.116, 0.764], [-6.478, 10.797, 0.764], [2.16, 6.478, 0.764], [-2.16, 4.319, 2.29], [-2.16, 8.638, 2.29], [-2.16, 12.957, 2.29], [-6.478, 8.638, 2.29], [-6.478, 12.957, 2.29], [2.16, 8.638, 2.29], [-4.319, 17.276, 3.818], [0.0, 4.319, 3.818], [0.0, 8.638, 3.818], [0.0, 12.957, 3.818], [-4.319, 8.638, 3.818], [-4.319, 12.957, 3.818], [0.0, 2.16, 5.344], [0.0, 6.478, 5.344], [0.0, 10.797, 5.344], [-4.319, 6.478, 5.344], [-4.319, 10.797, 5.344], [-4.319, 15.116, 5.344], [-2.159, 15.117, 6.849], [-6.477, 10.815, 6.864], [2.156, 6.48, 6.856], [2.156, 10.863, 6.858], [-2.156, 6.436, 6.868], [-2.159, 10.781, 6.86], [-2.091, 12.956, 8.378], [2.141, 8.678, 8.356], [-2.176, 8.599, 8.385], [-6.469, 8.635, 8.383], [2.128, 4.338, 8.414], [-2.188, 4.324, 8.489], [-4.28, 12.922, 9.803], [4.296, 8.714, 9.831], [-0.01, 8.777, 9.848], [-4.325, 8.529, 9.915], [-0.008, 4.376, 9.971], [-0.037, 12.948, 10.047], [-4.353, 15.145, 11.268], [-4.145, 10.743, 11.281], [0.104, 2.147, 11.538], [0.051, 6.655, 11.499], [-4.259, 6.456, 11.623], [-0.054, 10.76, 11.586], [-6.684, 6.779, 12.886], [-0.11, 4.478, 12.867], [2.278, 6.287, 12.924], [-6.118, 10.661, 12.955], [-2.18, 2.516, 13.007], [-2.23, 10.321, 13.139], [-1.969, 6.59, 13.278], [-4.475, 6.362, 14.298], [-3.517, 12.761, 14.26], [0.318, 2.236, 14.453], [-0.342, 12.467, 14.793], [-5.982, 12.872, 14.619], [-6.467, 8.689, 14.778], [3.977, 8.582, 15.062], [-2.23, 4.406, 14.954], [-2.48, 8.52, 15.124], [-0.069, 8.784, 15.438], [-4.265, 10.577, 15.108], [0.372, 4.753, 15.288], [1.86, 7.122, 15.416], [2.045, 10.084, 15.492], [-3.969, 14.827, 15.525], [-5.981, 6.743, 16.216], [-0.874, 6.582, 16.303], [-0.3, 10.905, 16.775], [-2.544, 12.546, 16.573], [-4.262, 5.15, 16.913], [-6.527, 10.967, 16.727], [-4.894, 8.713, 17.279], [-0.533, 3.162, 16.985], [-7.82, 8.265, 17.39], [1.382, 5.261, 17.662], [0.702, 8.433, 17.855], [-2.899, 7.316, 17.517], [2.97, 9.441, 17.853], [-4.17, 11.037, 17.615], [-2.642, 3.676, 17.991], [-4.85, 14.554, 17.803], [1.245, 2.936, 18.946], [0.308, 6.529, 19.613], [-0.586, 10.28, 19.306], [-1.248, 13.768, 19.167], [-6.314, 8.424, 19.521], [-0.716, 4.264, 19.644], [-1.645, 8.036, 19.527], [-2.569, 11.771, 19.472], [-3.354, 14.909, 19.757], [0.112, 0.874, 19.856], [-2.52, 2.066, 19.892], [-3.183, 5.66, 19.52], [-4.079, 9.408, 19.9], [-5.209, 12.627, 19.332], [2.651, 7.278, 19.582], [1.543, 4.994, 21.269], [0.63, 8.546, 21.203], [-0.273, 12.309, 21.095], [-5.268, 6.78, 21.142], [-6.321, 10.684, 21.165], [-2.28, 4.235, 21.669], [-3.053, 7.69, 21.596], [-3.999, 11.295, 21.588], [-4.876, 14.589, 21.753], [2.942, 9.145, 21.808], [-0.26, 2.803, 22.047], [-0.926, 6.332, 22.001], [-1.812, 9.937, 21.711], [-2.689, 13.339, 22.121], [-7.656, 8.088, 22.121], [2.035, 7.179, 23.33], [1.29, 10.736, 23.138], [-3.93, 5.468, 23.332], [-4.929, 8.93, 23.153], [-5.602, 12.448, 23.417], [0.812, 4.991, 23.672], [-0.082, 8.582, 23.597], [-0.902, 11.868, 23.58], [-6.066, 6.733, 23.641], [-6.973, 10.292, 23.597], [-1.479, 4.363, 24.14], [-2.414, 8.004, 23.972], [-3.199, 11.104, 23.973], [-4.105, 14.801, 24.16], [-0.607, 0.88, 24.152], [-0.274, 6.709, 25.356], [-1.069, 10.098, 25.47], [-1.91, 13.452, 25.344], [-7.042, 8.356, 25.425], [0.722, 3.154, 25.461], [2.276, 5.499, 25.729], [1.453, 8.928, 25.61], [-3.705, 3.648, 25.659], [-4.526, 7.125, 25.636], [-5.402, 10.592, 25.638], [-2.502, 5.779, 26.061], [-3.36, 9.271, 26.02], [-4.271, 12.776, 25.902], [3.557, 7.621, 26.018], [-1.612, 2.404, 25.994]]}, "structure_relaxed_in_r2scan": {"lattice_angstrom": [[4.319, 8.638, 0.0], [-8.638, 8.638, 0.0], [5.556, -0.271, 43.733]], "species": ["As", "As", "As", "As", "As", "Pd", "Pd", "Pd", "Pd", "Pd", "Pd", "Pd", "Pd", "Pd", "Pd", "Pd", "Pd", "Pd", "Pd", "Pd", "As", "As", "As", "As", "As", "Pd", "Pd", "Pd", "Pd", "Pd", "Pd", "In", "In", "In", "In", "In", "In", "As", "As", "As", "As", "As", "As", "In", "In", "In", "In", "In", "In", "As", "As", "As", "As", "As", "As", "In", "In", "In", "In", "In", "In", "As", "As", "As", "As", "As", "As", "In", "In", "In", "In", "In", "In", "As", "As", "As", "As", "As", "As", "In", "In", "In", "In", "In", "In", "As", "As", "As", "As", "As", "As", "In", "In", "In", "In", "In", "In", "As", "As", "As", "As", "As", "As", "In", "In", "In", "In", "In", "In", "As", "As", "As", "As", "As", "As", "In", "In", "In", "In", "In", "In", "As", "As", "As", "As", "As", "As", "In", "Pd", "In", "In", "In", "In", "In", "Pd", "As", "Pd", "As", "Pd", "Pd", "As", "Pd", "Pd", "As", "Pd", "As", "Pd", "Pd", "Pd", "As", "Pd", "Pd", "Pd", "Pd", "Pd", "Pd", "Pd", "Pd", "Pd", "Pd", "As", "As", "As", "As", "As", "As", "As", "As", "As", "As", "Pd", "Pd", "Pd", "Pd", "Pd", "Pd", "Pd", "Pd", "Pd", "Pd", "Pd", "Pd", "Pd", "Pd", "Pd", "As", "As", "As", "As", "As", "Pd", "Pd", "Pd", "Pd", "Pd", "Pd", "Pd", "Pd", "Pd", "Pd", "As", "As", "As", "As", "As", "Pd", "Pd", "Pd", "Pd", "Pd", "Pd", "Pd", "Pd", "Pd", "Pd", "Pd", "Pd", "Pd", "Pd", "Pd", "As", "As", "As", "As", "As"], "cartesian_positions_angstrom": [[-5.369, 8.611, -16.082], [0.66, 10.364, -15.992], [1.533, 6.915, -16.03], [-6.242, 12.081, -15.926], [-4.499, 5.207, -15.874], [-7.422, 9.876, -15.747], [0.311, 4.748, -15.741], [-0.505, 8.213, -15.637], [-1.412, 11.698, -15.694], [-2.246, 15.157, -15.657], [-1.322, 2.355, -15.432], [-3.065, 9.35, -15.478], [3.832, 7.65, -15.365], [-2.207, 5.938, -15.333], [-3.992, 12.945, -15.342], [-5.258, 10.463, -14.075], [2.417, 5.478, -14.053], [1.64, 8.752, -13.967], [-3.527, 3.632, -14.045], [-4.437, 7.147, -13.936], [-2.118, 7.879, -13.643], [-3.0, 11.221, -13.726], [-1.195, 4.278, -13.701], [-0.418, 0.919, -13.549], [-3.93, 14.762, -13.5], [-0.784, 10.027, -13.397], [0.88, 3.006, -13.542], [-7.004, 8.276, -13.417], [-0.109, 6.483, -13.315], [-1.821, 13.416, -13.429], [-3.692, 9.18, -12.035], [1.426, 10.626, -11.823], [1.928, 6.528, -11.61], [-5.653, 6.739, -11.549], [-6.112, 10.698, -11.548], [-1.662, 6.41, -11.153], [-1.791, 10.925, -11.113], [2.124, 8.669, -10.032], [-6.438, 12.942, -10.068], [-2.185, 4.087, -10.028], [-2.062, 13.219, -9.941], [-6.496, 8.647, -9.884], [-2.268, 8.618, -9.79], [0.033, 4.218, -8.495], [-4.333, 13.035, -8.475], [4.24, 8.633, -8.427], [0.06, 8.61, -8.368], [-4.244, 4.335, -8.38], [-4.422, 8.674, -8.257], [0.003, 2.135, -6.874], [-0.005, 6.401, -6.911], [0.0, 10.794, -6.87], [-4.315, 6.469, -6.83], [-4.311, 10.895, -6.873], [-4.327, 15.134, -6.874], [-6.478, 6.478, -5.344], [-6.478, 10.797, -5.344], [2.16, 6.478, -5.344], [-2.16, 2.16, -5.344], [-2.16, 6.478, -5.344], [-2.16, 10.797, -5.344], [-6.478, 8.638, -3.818], [-6.478, 12.957, -3.818], [2.16, 8.638, -3.818], [-2.16, 4.319, -3.818], [-2.16, 8.638, -3.818], [-2.16, 12.957, -3.818], [0.0, 12.957, -2.29], [-4.319, 8.638, -2.29], [-4.319, 12.957, -2.29], [-4.319, 17.276, -2.29], [0.0, 4.319, -2.29], [0.0, 8.638, -2.29], [-4.319, 6.478, -0.764], [-4.319, 10.797, -0.764], [-4.319, 15.116, -0.764], [0.0, 2.16, -0.764], [0.0, 6.478, -0.764], [0.0, 10.797, -0.764], [-2.16, 2.16, 0.764], [-2.16, 6.478, 0.764], [-2.16, 10.797, 0.764], [-2.16, 15.116, 0.764], [-6.478, 10.797, 0.764], [2.16, 6.478, 0.764], [-2.16, 4.319, 2.29], [-2.16, 8.638, 2.29], [-2.16, 12.957, 2.29], [-6.478, 8.638, 2.29], [-6.478, 12.957, 2.29], [2.16, 8.638, 2.29], [-4.319, 17.276, 3.818], [0.0, 4.319, 3.818], [0.0, 8.638, 3.818], [0.0, 12.957, 3.818], [-4.319, 8.638, 3.818], [-4.319, 12.957, 3.818], [0.0, 2.16, 5.344], [0.0, 6.478, 5.344], [0.0, 10.797, 5.344], [-4.319, 6.478, 5.344], [-4.319, 10.797, 5.344], [-4.319, 15.116, 5.344], [-2.159, 15.11, 6.859], [-6.479, 10.808, 6.877], [2.153, 6.474, 6.869], [2.159, 10.854, 6.874], [-2.154, 6.441, 6.885], [-2.159, 10.782, 6.873], [-2.097, 12.956, 8.386], [2.114, 8.671, 8.36], [-2.168, 8.608, 8.388], [-6.484, 8.628, 8.38], [2.123, 4.332, 8.418], [-2.201, 4.32, 8.487], [-4.287, 12.922, 9.828], [4.274, 8.689, 9.838], [-0.018, 8.792, 9.912], [-4.33, 8.526, 9.915], [-0.022, 4.352, 9.992], [-0.041, 12.944, 10.08], [-4.355, 15.132, 11.308], [-4.193, 10.734, 11.287], [0.064, 2.119, 11.519], [0.045, 6.64, 11.509], [-4.228, 6.466, 11.606], [-0.082, 10.789, 11.647], [-6.636, 6.65, 12.917], [-0.087, 4.388, 12.878], [2.254, 6.26, 12.965], [-6.185, 10.691, 12.963], [-2.175, 2.523, 13.08], [-2.302, 10.315, 13.185], [-1.916, 6.544, 13.32], [-4.419, 6.362, 14.335], [-3.574, 12.79, 14.298], [0.355, 2.244, 14.627], [-0.319, 12.494, 14.89], [-6.044, 12.849, 14.671], [-6.475, 8.655, 14.745], [3.94, 8.581, 15.016], [-2.223, 4.407, 15.082], [-2.523, 8.485, 15.129], [-0.122, 8.81, 15.481], [-4.321, 10.594, 15.117], [0.326, 4.774, 15.357], [1.79, 7.129, 15.437], [2.007, 10.065, 15.54], [-4.103, 14.87, 15.534], [-6.037, 6.668, 16.163], [-0.881, 6.626, 16.417], [-0.299, 10.929, 16.893], [-2.617, 12.631, 16.634], [-4.326, 5.156, 17.072], [-6.536, 10.969, 16.862], [-4.901, 8.677, 17.214], [-0.522, 3.152, 17.103], [-7.798, 8.28, 17.352], [1.444, 5.212, 17.712], [0.721, 8.465, 17.917], [-2.954, 7.264, 17.562], [3.007, 9.38, 17.83], [-4.148, 10.984, 17.623], [-2.653, 3.697, 18.031], [-4.812, 14.492, 17.827], [1.336, 3.002, 19.1], [0.388, 6.507, 19.625], [-0.534, 10.169, 19.406], [-1.242, 13.711, 19.365], [-6.276, 8.445, 19.476], [-0.685, 4.27, 19.686], [-1.587, 7.917, 19.541], [-2.477, 11.634, 19.43], [-3.308, 14.971, 19.725], [0.168, 0.92, 19.815], [-2.457, 2.015, 19.871], [-3.19, 5.622, 19.662], [-3.99, 9.268, 19.85], [-5.07, 12.597, 19.439], [2.712, 7.29, 19.592], [1.637, 5.013, 21.26], [0.706, 8.522, 21.254], [-0.184, 12.136, 21.179], [-5.265, 6.864, 21.19], [-6.192, 10.527, 21.199], [-2.212, 4.099, 21.724], [-3.009, 7.587, 21.619], [-3.902, 11.161, 21.596], [-4.775, 14.534, 21.732], [3.009, 9.162, 21.799], [-0.095, 2.776, 22.066], [-0.88, 6.244, 21.939], [-1.776, 9.81, 21.762], [-2.615, 13.262, 22.004], [-7.649, 8.063, 22.1], [2.141, 7.096, 23.31], [1.321, 10.621, 23.232], [-3.895, 5.411, 23.287], [-4.796, 8.883, 23.229], [-5.578, 12.366, 23.356], [0.861, 4.911, 23.678], [-0.013, 8.416, 23.621], [-0.851, 11.838, 23.616], [-6.027, 6.689, 23.663], [-6.89, 10.181, 23.638], [-1.436, 4.295, 24.123], [-2.316, 7.788, 23.978], [-3.139, 11.116, 23.987], [-4.011, 14.669, 24.126], [-0.519, 0.784, 24.128], [-0.152, 6.557, 25.366], [-0.965, 9.963, 25.367], [-1.809, 13.376, 25.362], [-6.974, 8.216, 25.458], [0.792, 3.047, 25.435], [2.401, 5.361, 25.714], [1.562, 8.787, 25.602], [-3.622, 3.564, 25.692], [-4.431, 7.031, 25.645], [-5.319, 10.505, 25.643], [-2.42, 5.715, 26.093], [-3.279, 9.2, 25.976], [-4.16, 12.684, 25.938], [3.626, 7.504, 26.068], [-1.543, 2.292, 25.994]]}}], "notes_on_the_results": {"notes": ["at electron barriers under 0.11 eV the Fermi level is inside r²SCAN's own conduction band, whose electrons may hold the barrier up", "in 2 of its 4 cells the two crystals have mixed, so the interface isn't abrupt: the barrier there is that of the mixed layer found, and not of the contact's own crystal and face, and the interface energy includes the heat of that reaction, as far as this thin cell and short search let it go", "the search could add or remove atoms at the chemical potentials given, as if from a reservoir, and the interface energy includes what that gained; had the two crystals been their only source, with pure elements left over, the same cells would give 0.87 J/m², or less if those elements reacted in turn"]}, "run_times": ["structure search with the learned potential PET-MAD, 4 runs (184 to 225 atoms): 981 to 1,521 s each on 16 vCPUs (AMD EPYC).", "r²SCAN relaxation in our DFT code, 4 runs (184 to 225 atoms): 240 to 1,213 s each on 60 vCPUs (AMD EPYC, Intel Xeon).", "r²SCAN single point in our DFT code (184 atoms): 904 s on 60 vCPUs (AMD EPYC).", "r²SCAN single point in our DFT code, 3 runs (191 to 225 atoms): 248 to 367 s each on 60 vCPUs (AMD EPYC, Intel Xeon)."]}